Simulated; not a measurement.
{"formula": "NaGaF4", "space_group": "Pbcn", "property": "refractive index and optical absorption", "method": {"name": "r²SCAN by independent particles, moved to HSE06's gap, without excitons, local fields, phonons or spin–orbit coupling", "program": "dft", "known_error": "In our tests on 54 crystals with direct gaps over 1.2 eV, it missed the refractive index measured below the gap by 3% on average, while Abbe numbers were about a quarter too high, and absorption near the edge was often only half the measured."}, "notes": ["The onsets rest on HSE06's gap, which is too narrow in such halides, and leave out excitons, which lower a real edge and so take back part of that error. In our tests on five, that gap lay from 1.5 eV under the measured edge of absorption to 0.3 above it.", "The remaining notes are on the crystal's structure and ground state.", "The gap of a halide in r²SCAN is typically 25 to 35% too narrow, by our tests."], "values": {"refractive_index_at_long_wavelengths": 1.4, "electronic_permittivity": 1.96, "refractive_index_at_589_nm": 1.41, "refractive_index_at_589_nm_by_polarisation": {"along a": 1.4, "along b": 1.4, "along c": 1.41}, "birefringence_at_long_wavelengths": 0.013, "birefringence_at_589_nm": 0.013, "abbe_number": 100, "onset_of_direct_absorption_at_1_per_μm_eV": 7.99, "onset_above_band_gap_eV": 0.11, "onset_of_direct_absorption_at_10_per_μm_eV": 8.97, "direct_absorption_at_589_nm_per_μm": 0, "efficiency_of_an_ideal_solar_cell_0.5_μm_thick_by_direct_absorption_percent": 0.0}, "structure": {"cell": {"a": 4.854, "b": 5.517, "c": 10.967}, "sites": [["Na", "4a", 0, 0, 0], ["Ga", "4c", 0, 0.3433, 0.25], ["F", "8d", 0.1582, 0.3278, 0.1], ["F", "8d", 0.2467, 0.0851, 0.3094]], "relaxed_in": "r²SCAN", "starting_structure": "a guess, made by putting other elements into another crystal's structure, and relaxing or resizing it with learned potentials"}, "ground_state": {"method": "r²SCAN", "program": "dft", "energy_above_hull_meV_per_atom": 0, "magnetic_order": "none"}, "notes_on_the_results": {"notes": ["Every transition is moved up by 1.50 eV, which makes the least direct gap 7.88 eV, as in HSE06. That is also its band gap.", "The transition across r²SCAN's least direct gap, at Γ, is allowed: its Kane energy 2|p|²/m is 1.09 eV, as a mean over polarisations (0.00 along a, 3.2 along b and 0.09 along c). That is summed over the 2 transitions within about 0.03 eV of the lowest.", "Some polarisation reaches 1 per μm at 7.91 eV, and at 8.50 eV all of them do, a spread of 0.58 eV. By axis, it is first reached at 8.23 eV along a, 7.91 eV along b and 8.50 eV along c.", "Up to 15 eV, the mean ε₂, smoothed by 0.1 eV, has peaks of 0.91 at 10.9 eV and 1.4 at 14.1 eV."]}, "run_times": {"this_property": ["HSE06 single point with band energies (24 atoms, 18 k-points, bands at 6 k-points): 30 s on 16 vCPUs (Intel Xeon).", "r²SCAN single point with independent-particle optics (24 atoms, 60 k-points, 30-point k-mesh for the optics, 171 bands, k·p interpolation between the k-points): 86 s on 4 vCPUs (Intel Xeon).", "r²SCAN single point with independent-particle optics (24 atoms, 60 k-points, 1 k-point for the optics, 47 empty bands): 27 s on 4 vCPUs (Intel Xeon).", "Together these used 16 vCPU-minutes."]}}